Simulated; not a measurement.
{"formula": "NaLiMnSe2", "space_group": "P3m1", "property": "effective masses", "method": {"name": "r²SCAN without spin–orbit coupling or phonons, as the bare bands' conductivity masses, averaged over each edge's carriers at 300 K", "program": "The DFT code and BoltzTraP2 26.3.1"}, "notes": ["A carrier's mass is the harmonic mean over directions.", "The distance to the next band is the least at one k-point, among the states within 0.1 eV of the edge.", "The masses are averaged over magnetic domains.", "The moments are held in their order, which a real crystal may have lost at 300 K. Another order, even of nearly the same energy, can halve or double a heavy mass.", "The magnetic cell is 4 times as large as the crystal's primitive cell. That folds the bands, so the next band can be the same one, brought from another wavevector.", "The remaining notes are on the crystal's structure and ground state.", "r²SCAN can choose the wrong magnetic order, or give one to a crystal that really has none."], "caution": "Some of these results are doubtful; see the notes after them.", "structure": {"cell": {"a": 4.216, "c": 7.062}, "sites": [["Na", "1a", 0, 0, 0], ["Li", "1b", "1/3", "2/3", 0.3281], ["Mn", "1c", "2/3", "1/3", 0.593], ["Se", "1b", "1/3", "2/3", 0.7143], ["Se", "1c", "2/3", "1/3", 0.2394]], "relaxed_in": "r²SCAN", "starting_structure": "a calculated one, made by putting other elements into a structure from the Materials Project or the Crystallography Open Database and relaxing it with the learned potential PET-OMat"}, "values": {"electron_mass_mₑ": 3.1, "electron_masses_by_direction_mₑ": {"in the ab plane": 2.2, "along c": 12}, "electron_density_of_states_mass_mₑ": 4.5, "effective_density_of_conduction_states_at_300_K_per_cm3": 2.4e+20, "distance_to_the_next_conduction_band_of_its_spin_eV": 0.11, "hole_mass_mₑ": 3.0, "hole_masses_by_direction_mₑ": {"in the ab plane": 3.7, "along c": 2.2}, "hole_density_of_states_mass_mₑ": 3.0, "effective_density_of_valence_states_at_300_K_per_cm3": 1.3e+20, "distance_to_the_next_valence_band_of_its_spin_eV": 0.01}, "ground_state": {"method": "r²SCAN", "program": "dft", "energy_above_hull_meV_per_atom": 0, "magnetic_order": "antiferromagnetic"}, "notes_on_the_results": {"notes": ["HSE06 puts a band edge in another valley, so the masses may differ from these.", "The remaining notes are on the crystal's structure and ground state.", "A non-collinear magnetic order, of which none was calculated, is likely to be lower.", "Without a U, the gap in r²SCAN of a compound with moments on an open d shell can be several times too narrow."], "on_the_method": {"known_error": "We have no test on magnets or on bands as narrow as its electrons' and holes', whose masses depend strongly on the functional, and whose real carriers often hop as small polarons."}}, "run_times": {"this_property": ["r²SCAN single point with band energies, 6 runs (20 atoms, 144 k-points, spin-polarised): from 17 s (bands at 1 k-point) to 3.9 min (bands at 320 k-points) on 16 vCPUs, summing to 11 min.", "BoltzTraP2, band interpolation and Boltzmann transport (20 atoms, 20 bands, 537 irreducible k-points): 6 s on 4 vCPUs (Intel Xeon).", "Together these used 3.0 vCPU-hours."]}}